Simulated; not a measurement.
{"formula": "Mg2ZnS3", "space_group": "Cc", "property": "point defect", "of": {"defect": "S vacancy", "site": ["S", "4a", 0.3816, 0.0777, 0.1346]}, "method": {"name": "r²SCAN supercell at one k-point, searched from several starting structures in PBEsol, corrected for its size, and set against HSE06's band edges", "program": "VASP 6.6.1, with our DFT code for the band edges and the permittivity, and pydefect 0.10.1 for the correction", "known_error": "Seven anion vacancies' levels were 0.6 eV from measured ones on average; formation energies were 0.5 eV off for Schottky and Frenkel pairs, nearly all in halides, and a like calculation of neutral oxygen vacancies was 0.8 eV off."}, "notes": ["Charges from +2 to −2 were calculated, in a supercell of 48 atoms whose images lie 10.4 Å apart. There, at one mean-value k-point, away from Γ, VASP relaxed 15 defect structures with PBEsol, and then, with r²SCAN, the best at each charge that the defect held. A relaxation stops, often at its first step in the second functional, once it is predicted to gain under 4 meV more in the first or 8 meV in the second, and that gain is counted. One that runs out of steps may have up to 50 meV left. The size correction (after Kumagai and Oba) uses a static permittivity of 7.0. Of three sites it is on the one that is lowest at a charge of +2, by 0.28 and 0.30 eV in PBEsol. Its other charges were started only there, and on another site its levels may differ.", "The remaining notes are on the crystal's structure and ground state.", "The gap in r²SCAN is typically 20 to 30% too narrow, by our tests."], "caution": "Some of these results are doubtful; see the notes after them.", "values": {"host_band_gap_eV": 4.1, "stable_charges": [2, 0, -1, -2], "transition_levels": [{"charges": "+2/0", "above_valence_band_eV": 2.2, "below_conduction_band_eV": 1.9}, {"charges": "0/-1", "above_valence_band_eV": 3.72, "below_conduction_band_eV": 0.38}, {"charges": "-1/-2", "above_valence_band_eV": 3.97, "below_conduction_band_eV": 0.13}], "formation_energy_with_fermi_level_at_valence_band_top_eV": {"+2": -1.87, "+1": 0.44, "0": 2.52, "-1": 6.25, "-2": 10.22}, "formation_energy_with_fermi_level_in_mid_gap_eV": 2.23, "growth_for_these_energies": {"favours_the_defect": "most", "chemical_potentials_from_elements_at_0_K_eV": {"S": -1.96}, "in_equilibrium_with": ["the phases into which the crystal would decompose, in its place", "elemental Zn", "solid ZnS from the Materials Project"]}, "opposite_growth": {"chemical_potentials_from_elements_at_0_K_eV": {"S": 0.0}, "in_equilibrium_with": ["the phases into which the crystal would decompose, in its place", "elemental S"], "adds_to_formation_energy_eV": 1.96}, "unpaired_electrons": {"+2": 0, "0": 0, "-1": 1, "-2": 0}, "capture_of_a_carrier": {"charge_before": 0, "captures": "hole", "zero_phonon_line_eV": 2.09, "relaxation_energy_eV": 1.42, "mean_phonon_energy_meV": 20, "huang_rhys_factor": 72.4, "classical_barrier_to_nonradiative_capture_eV": 0.08, "emission_peak_if_radiative_eV": 0.67, "emission_width_at_300_K_eV": 0.65}}, "structure": {"cell": {"a": 6.821, "b": 11.833, "c": 6.811, "beta": 109.32}, "sites": [["Mg", "4a", 0, 0.0836, 0], ["Mg", "4a", 0.001, 0.2529, 0.5003], ["Zn", "4a", 0.0017, 0.4187, 0.0016], ["S", "4a", 0.3662, 0.4156, 0.1202], ["S", "4a", 0.3795, 0.2439, 0.6211], ["S", "4a", 0.3816, 0.0777, 0.1346]], "relaxed_in": "r²SCAN", "starting_structure": "a calculated one from the Alexandria database"}, "ground_state": {"method": "r²SCAN", "program": "our DFT code", "energy_above_hull_meV_per_atom": 31, "magnetic_order": "none"}, "notes_on_the_results": {"notes": ["Aligned by the mean electrostatic potential, HSE06's valence-band top lies 0.46 eV below r²SCAN's, and its conduction-band bottom 0.05 eV above r²SCAN's, whose gap is 3.59 eV with the supercell's settings. Unless it is said below, a deep level stays put while those edges move, so its depth changes by that edge's shift.", "The level (+2/0) takes more than one electron at once (negative U), and there the charge +1 lies 0.11 eV higher.", "At a charge of +2, its 2 nearest Zn (at first 2.35 Å away) move about 0.65 Å outwards, and its 2 nearest Mg (at first 2.45 Å away) move about 0.6 Å outwards. At a charge of 0, its 2 nearest Zn (at first 2.35 Å away) move about 0.4 Å inwards, and its 2 nearest Mg (at first 2.45 Å away) move about 0.15 Å inwards. At a charge of −1, with one unpaired electron and 55% of the atoms' spin on two Zn, its 2 nearest Zn (at first 2.35 Å away) move about 0.4 Å inwards, and its 2 nearest Mg (at first 2.45 Å away) move about 0.4 Å inwards. At a charge of −2, its 2 nearest Zn (at first 2.35 Å away) move about 0.45 Å inwards, and its 2 nearest Mg (at first 2.45 Å away) move about 0.35 Å inwards.", "These energies put the crystal 31 meV per atom above its competing phases of other formulas, so it is taken as level with them, which narrows the chemical potentials' range or fixes them.", "At a charge of 0 the defect can capture a hole from the valence-band top, which frees 2.09 eV. The atoms then move, by 9.6 amu^½ Å in mass-weighted distance, and give 1.42 eV to phonons, so the emission peaks at 0.67 eV. Of that relaxation, 0.17 eV is the correction for the cell's size, mostly for the ions' polarisation beyond it. The motion and its forces are only those within the cell. By the forces that set off that motion, the phonons' mean energy is 20 meV, and so the Huang–Rhys factor is 72. That makes the band 0.39 eV wide at half its height in the cold, and 0.65 eV at 300 K. The two states' parabolas cross 0.08 eV up, which is the classical barrier to capture without light. Any error in HSE06's gap passes into these energies. This capture is at the level (+1/0), 2.09 eV above the valence-band top and 2.01 eV below the conduction-band bottom. That isn't among the levels above, since the state at a charge of +1 misses being stable by 0.11 eV where it comes nearest. In that state, with one unpaired electron and 54% of the atoms' spin on two Mg, two Zn and two S, its 2 nearest Zn (at first 2.35 Å away) move about 0.4 Å outwards, and its 2 nearest Mg (at first 2.45 Å away) move by under 0.05 Å on average. Stiff modes rule the phonons' mean energy, so the Huang–Rhys factor is a lower bound. In our tests in GaN, this method's emission peaks were 0.15 to 0.9 eV too low.", "That near the conduction-band bottom, and at so high a charge, (−1/−2) may not lie in the gap at all, given the error of the correction for the cell's size.", "With the Fermi level less than 0.94 eV above the valence-band top its energy is below zero, so it would form until it had pushed the Fermi level back.", "HSE06 often makes so wide a gap too narrow, by a few tenths of an eV or, in the widest, by over 2 eV, so levels may lie further from one edge or both than is given, and one just inside the true gap may be missed. The edges' error also passes into the formation energies of charged states, and of those with a shallow or localised carrier."]}, "run_times": {"this_property": ["Our DFT code, r²SCAN single point (12 atoms, 36 k-points): 10 s on 4 vCPUs (Intel Xeon Platinum 8488C).", "Our DFT code, HSE06 single point with band energies (12 atoms, 3×3×3 k-mesh, bands at 2 k-points): 57 s on 16 vCPUs (AMD EPYC).", "Our DFT code, r²SCAN single point with band energies (12 atoms, 80 k-points, bands at 4 k-points): 16 s on 4 vCPUs (Intel Xeon 6975P-C).", "Our DFT code, r²SCAN DFPT Γ-point phonons, permittivity and Born charges with their ground state (12 atoms, 36 k-points, further k-points of its own for the field's response): 44 s on 16 vCPUs (AMD EPYC).", "pydefect, finite-size charge corrections, 18 runs: 2 to 3 s each on 4 vCPUs (Intel Xeon), summing to 39 s.", "Its runs, timed or not, include those on the perfect crystal, and any on an element, but not those behind its hull of competing phases."]}}